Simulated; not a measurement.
{"property": "migration barrier of a dopant or an impurity", "host": "WS2", "host_structure": "bulk 2H", "guest": "Mn", "defect": "interstitial Mn", "charge": 0, "unpaired_electrons": 3, "choice_of_charge": "A rough first look in r²SCAN tried the charges +3, +2, +1 and 0, and set aside +3, for which it had no lowest form that held its carriers. This one was taken as the lowest of the rest over part of the gap. It needn't be the stable one at a given Fermi level.", "definition": "The highest point of the lowest path that was found on which the guest can travel without end in at least one direction, counted from the defect's lowest form (a form is a relaxed local minimum), at a fixed charge and spin. As for diffusion in equilibrium, the path needn't pass through that form, though a guest that starts there has to get out of it first. The guest may take a host atom's site while that atom stays beside it (within 3.3 Å for the lowest form, unless the path has a lower one, and about 4.7 Å on the way, or 0.3 Å more in the larger cell). It leaves out the energy to form the defect, and any trapping at others.", "method": "Plane-wave PAW DFT in our DFT code, on the host's measured lattice (Schutte et al., 1987, doi:10.1016/0022-4596(87)90057-0), with the supercell fixed and all atoms free, but for one far atom in each layer, whose two coordinates along the layer were fixed to keep the layers in register. Forms were relaxed from many starts and joined by climbing-image elastic bands, in r²SCAN at 420 eV, in 72 sites with one mean-value k-point. The search then went on from its low forms and hops in 192 sites with one mean-value k-point. In all it took 138 relaxations and 78 bands in r²SCAN. r²SCAN's barrier is from single points on the deciding structures, at 520 eV with 2×2×2 k-points. HSE06's adds to each of those the change from r²SCAN to HSE06 in the 72-site cell, where both relaxed the forms and the bands. HSE06 had no search of its own. The number of unpaired electrons was held, and a path on which it changes could be lower. There is no zero-point, thermal, spin–orbit or added dispersion term.", "known_errors": "Against measured barriers of interstitials, r²SCAN missed 13 in covalent semiconductors, mostly silicon, by 0.11 eV on average (at worst 0.75 too low); 5 of H, Li and He in TiO₂, SnO₂ and In₂O₃ by 0.42 eV on average (at worst 1.15 too low); and 10 loosely measured ones, most in nitrides, by 0.43 eV on average (at worst 1.15 too low). HSE06 did about as well. None was of a halogen or in HfO₂, ZrO₂ or Al₂O₃, and a measured barrier can include trapping or be along a harder direction. The search can miss a lower form or path. A second one, with other random starts and twice the effort, moved 3 of 97 barriers by over 0.1 eV. VASP, on the same structures, came within 0.02 eV of 18 r²SCAN barriers of closed-shell defects in hosts with a gap, on average, and 0.11 at worst.", "doubts": ["Some of these results are doubtful; see the notes after them."], "migration_barrier_eV": {"r2SCAN": 0.45, "HSE06": 0.36}, "r2SCAN_barrier_is_for_travel": "within the (0 0 1) plane", "directions": {"about": "These are r²SCAN's as relaxed, and those by extent count from form A. Directions and planes are in the conventional cell, and stand for their equivalents, which together may span more dimensions than one path does. All but the lowest had a lighter search, and so are upper bounds.", "r2SCAN_barriers_by_extent_of_travel_eV": {"within the (0 0 1) plane": 0.49}}, "path": {"about": "Structures and energies here are r²SCAN's as relaxed, before the final single points, and energies count from form A. A letter stands for all of a form's copies by symmetry, and a hop may be taken either way. Up to five of the lowest forms are listed, with those on the path. Other atoms than those named may lie well off their sites.", "forms": {"A": {"r2SCAN_energy_eV": 0.0, "is": "Mn between the sites. Nearest to the guest are 4 S at 2.17 to 2.28 Å and 1 W at 2.64 Å."}, "B": {"r2SCAN_energy_eV": 0.17, "is": "Mn between the sites. Nearest to the guest are 6 S at 2.41 to 2.42 Å."}}, "hops": [{"hop": 1, "between": ["B", "A"], "largest_moves": "Mn by 1.7 Å", "r2SCAN_energies_along_it_eV": [0.17, 0.3, 0.49, 0.17, 0.01], "is_the_highest": true, "its_moments_or_occupations_change_on_the_way": true}], "a_sequence_of_hops_that_repeats": [1, 1], "at_the_highest_saddle": "Nearest to the guest are 3 S at 2.16 to 2.19 Å."}, "other_spins_with_energies_over_this_lowest_form": [{"unpaired_electrons": 1, "lowest_form_eV": {"r2SCAN_in_the_smaller_cell": 0.73}, "top_of_its_path_eV": {"r2SCAN_in_the_smaller_cell": 1.36}}], "r2SCAN_as_relaxed_by_sites_in_the_supercell_eV": {"72": 0.5, "192": 0.49, "72, for the larger cell's form and saddle": 0.5}, "structures": {"about": "The cells are the host's measured ones. The atoms are those within 4.5 Å of the guest, in Å from it, as r²SCAN relaxed them. The saddle needn't lie beside the lowest form.", "space_group": "P6_3/mmc (194)", "conventional_cell_ang": [[3.153, 0.0, 0.0], [-1.577, 2.731, 0.0], [0.0, 0.0, 12.323]], "supercell_ang": [[12.612, 0.0, 0.0], [-6.306, 10.922, 0.0], [0.0, 0.0, 24.646]], "lowest_form": ["Mn 0.00 0.00 0.00", "S -1.73 -0.81 -1.04", "S 0.00 0.22 2.16", "S 1.73 -0.81 -1.04", "S 0.00 2.03 -1.04", "W 0.00 0.17 -2.63", "S 1.57 -2.53 2.06", "S -1.58 -2.53 2.06", "S 0.00 -3.48 -1.08", "S 3.14 0.18 2.06", "S -3.14 0.18 2.06", "S -3.17 1.98 -1.08", "S 3.17 1.98 -1.08", "S 1.57 2.91 2.06", "S -1.57 2.91 2.06", "W 1.57 -2.59 -2.65", "W -1.58 -2.59 -2.66", "W 1.60 -0.73 3.66", "W -1.60 -0.73 3.66", "W 3.18 0.18 -2.67", "W -3.18 0.18 -2.67", "W 0.00 2.05 3.67", "W -1.60 2.88 -2.65", "W 1.59 2.89 -2.65"], "highest_saddle": ["Mn 0.00 0.00 0.00", "S 0.88 0.51 1.90", "S 0.87 -1.48 -1.37", "S -0.85 1.49 -1.36", "S -0.71 -2.21 1.80", "S -2.27 0.50 1.80", "S -2.32 -1.34 -1.33", "W 0.77 0.45 -2.88", "S 2.36 1.36 -1.30", "S 2.41 -2.22 1.81", "S -0.72 3.21 1.81", "W 0.86 -1.34 3.42", "W -0.73 1.42 3.42", "W -0.76 -2.27 -2.93", "W -2.35 0.48 -2.93", "W -2.30 -1.33 3.37", "S -0.76 -4.09 -1.35", "S -3.92 1.39 -1.35", "S 3.98 -1.36 -1.34", "S 4.00 0.49 1.80", "S 0.81 4.13 -1.34", "S 2.43 3.22 1.80", "W 2.46 1.43 3.40", "W 2.44 -2.28 -2.94", "W -0.75 3.25 -2.94"]}, "notes_on_the_results": {"doubts": ["In r²SCAN, at the highest saddle, 1.0 electrons are in levels that lie above the host's conduction edge or under 0.15 eV below it, so they may be the host's, and the defect may not hold this charge there."]}, "warnings_in_any_run_including_those_set_aside": {"cutoff_below_recommended": "The cutoff of 420 eV is below the recommended 500 eV.", "changed_orbitals": "An atom's p, d or f electrons moved to other orbitals or atoms between two SCF runs.", "changed_spin": "The magnetic moment of an atom or the cell changed by 0.5 Bohr magnetons between two SCF runs.", "neb_electronic_states": "The barrier may be based on energies from two different electronic states.", "neb_end_point": "The last end point has a residual force of 0.17 eV/Å, so the barrier from this end point is underestimated.", "barrier_in_doubt": "The path is highest at an end point, so it has no barrier, to the accuracy of force_tolerance.", "gap_may_close": "The band gap may be spurious or overestimated because this calculation uses exact exchange with too few k-points."}, "run_times": ["a first look at one charge, with several r²SCAN relaxations side by side, in our DFT code (73 atoms): 998 s on 16 vCPUs (AMD EPYC).", "a stretch of the search, which is many r²SCAN relaxations and elastic bands, in our DFT code, 10 runs (73 atoms): 1,117 to 9,487 s each on 16 vCPUs (AMD EPYC, Intel Xeon).", "r²SCAN single point, in our DFT code, 6 runs (73 atoms): 20 to 81 s each on 16 vCPUs (AMD EPYC, Intel Xeon).", "a stretch of the search, which is many r²SCAN relaxations and elastic bands, in our DFT code (193 atoms): 4,983 s on 32 vCPUs (AMD EPYC).", "r²SCAN single point, at the higher cutoff and on the finer mesh, in our DFT code, 3 runs (193 atoms): 628 to 917 s each on 16 vCPUs (AMD EPYC).", "relaxations in r²SCAN and then in HSE06, in our DFT code, 2 runs (73 atoms): 281 to 290 s each on 16 vCPUs (AMD EPYC).", "elastic bands in r²SCAN and then in HSE06, with their ends' relaxations, in our DFT code (73 atoms): 1,596 s on 16 vCPUs (AMD EPYC).", "HSE06 single point, in our DFT code (73 atoms): 116 s on 16 vCPUs (AMD EPYC)."]}